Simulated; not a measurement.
{"formula": "BiMgIrO6", "space_group": "P-31c", "property": "effective masses", "method": {"name": "r²SCAN without spin–orbit coupling or phonons, as the bare bands' conductivity masses, averaged over each edge's carriers at 300 K", "program": "The DFT code and BoltzTraP2 26.3.1", "known_error": "We have no test on magnets or on bands as narrow as its holes', whose masses depend strongly on the functional, and whose real carriers often hop as small polarons."}, "notes": ["A carrier's mass is the harmonic mean over directions.", "The distance to the next band is the least at one k-point, among the states within 0.1 eV of the edge.", "The moments are held in their order, which a real crystal may have lost at 300 K. Another order, even of nearly the same energy, can halve or double a heavy mass.", "Coordinates of k are in the reciprocal axes of the conventional cell.", "The remaining notes are on the crystal's structure and ground state.", "The ground state's two gaps alone don't show whether spin–orbit coupling has inverted the bands.", "With spin–orbit coupling a gap in r²SCAN is usually too narrow, unless the bands are inverted, so it needn't be nearer the real one than the gap without.", "The magnetic orders were compared without spin–orbit coupling, which is strong on Ir, and can change which is lowest.", "r²SCAN can choose the wrong magnetic order, or give one to a crystal that really has none."], "caution": "Some of these results are doubtful; see the notes after them.", "values": {"electron_mass_mₑ": 1.1, "electron_masses_by_direction_mₑ": {"in the ab plane": 0.73, "along c": 33}, "electron_density_of_states_mass_mₑ": 5.5, "effective_density_of_conduction_states_at_300_K_per_cm3": 3.3e+20, "conduction_bottom_at": "near k = (0.13, 0.13, 0.09)", "distance_to_the_next_conduction_band_of_its_spin_eV": 0.1, "hole_mass_mₑ": 5.2, "hole_masses_by_direction_mₑ": {"in the ab plane": 4.8, "along c": 6.1}, "hole_density_of_states_mass_mₑ": 9.2, "effective_density_of_valence_states_at_300_K_per_cm3": 7e+20, "valence_top_at": "near k = (0.32, 0.32, 0.34)", "distance_to_the_next_valence_band_of_its_spin_eV": 0.05}, "structure": {"cell": {"a": 5.364, "c": 8.656}, "sites": [["Bi", "2c", "1/3", "2/3", 0.25], ["Mg", "2b", 0, 0, 0], ["Ir", "2d", "2/3", "1/3", 0.25], ["O", "12i", 0.0348, 0.3609, 0.6282]], "relaxed_in": "r²SCAN", "starting_structure": "a calculated one from the Alexandria database"}, "ground_state": {"method": "r²SCAN", "program": "dft", "energy_above_hull_meV_per_atom": 67, "magnetic_order": "antiferromagnetic"}, "notes_on_the_results": {"notes": ["Spin–orbit coupling, which is left out, takes much of r²SCAN's gap, so the real masses may be far from these, and even several times lighter.", "HSE06 puts the valence top near k = (0.13, 0.13, 0.09), so the holes' masses may differ from these.", "The gap of these bands, 0.36 eV, is well under HSE06's, 0.88, but HSE06 can overstate the gaps of such compounds, so either may be the nearer.", "The real crystal may be a metal, without these band edges.", "The remaining notes are on the crystal's structure and ground state.", "Without a U, the gap in r²SCAN of a compound with moments on an open d shell can be several times too narrow."]}, "run_times": {"this_property": ["r²SCAN single point with band energies, 7 runs (18 atoms, 245 k-points, spin-polarised): from 21 s (bands at 2 k-points) to 77 s (bands at 320 k-points) on 16 vCPUs (AMD EPYC), summing to 5.1 min.", "BoltzTraP2, band interpolation and Boltzmann transport (18 atoms, 10 bands, 563 irreducible k-points): 57 s on 4 vCPUs (AMD EPYC).", "Together these used 85 vCPU-minutes."]}}